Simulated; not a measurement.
{"formula": "Sm2Ti2O5S2", "space_group": "I4/mmm", "property": "point defect", "of": {"defect": "Ti vacancy"}, "method": {"name": "r²SCAN supercell at one k-point, searched from several starting structures in PBEsol, corrected for its size, and set against HSE06's band edges", "program": "VASP 6.6.1, with our DFT code for the band edges and the permittivity, and pydefect 0.10.1 for the correction", "known_error": "This sort of defect wasn't checked systematically, but donors' levels deeper than 0.1 eV were 0.4 eV from measured ones on average, and anion vacancies' 0.6 eV, and localised holes were up to 0.8 eV too deep; formation energies were 0.5 eV off for Schottky and Frenkel pairs, nearly all in halides, and a like calculation of neutral oxygen vacancies was 0.8 eV off."}, "notes": ["Charges from +2 to −4 were calculated, in a supercell of 99 atoms whose images lie 11.4 Å apart. There, at one mean-value k-point, away from Γ, VASP relaxed 33 defect structures with PBEsol, and then, with r²SCAN, the best at each charge that the defect held. A relaxation stops, often at its first step in the second functional, once it is predicted to gain under 4 meV more in the first or 8 meV in the second, and that gain is counted. One that runs out of steps may have up to 50 meV left. The size correction (after Kumagai and Oba) uses a static permittivity of 24 to 59 by axis.", "Aligned by the mean electrostatic potential, HSE06's valence-band top lies 0.36 eV below r²SCAN's, and its conduction-band bottom 0.46 eV above r²SCAN's, whose gap is 1.15 eV with the supercell's settings. The 4f electrons of Sm are held in the core, so any band edge, level or trapping that they would bring is left out. Unless it is said below, a deep level stays put while those edges move, so its depth changes by that edge's shift.", "The competing phases have Sm only as trivalent, so a real phase with another valence could raise the defect's least cost.", "At a charge of −2 or above, the vacancy's holes can bond the anions around it in many ways. So further starting structures brought those anions together, or moved one towards the empty site. The most promising new structures, if any, were also relaxed in r²SCAN, and count where it finds them clearly lower. A still lower one isn't ruled out.", "Only the nearest neighbours are listed, so longer bonds may be left out.", "The remaining notes are on the crystal's structure and ground state.", "Sm is calculated as trivalent, with its 4f electrons held in the core, so their moment and levels are left out. Its PAW file is pslibrary's, regenerated with an added f projector that was set by agreement with VASP.", "Sm's empty 4f level may really lie below the conduction band, and narrow the gap.", "The gap in r²SCAN is typically 20 to 30% too narrow, by our tests."], "caution": "Some of these results are doubtful; see the notes after them.", "values": {"host_band_gap_eV": 1.98, "stable_charges": null, "transition_levels": [{"charges": "-2/-3", "above_valence_band_eV": null, "below_conduction_band_eV": null}, {"charges": "-3/-4", "above_valence_band_eV": 0.37, "below_conduction_band_eV": 1.61, "kind": "hole localised at the defect"}], "formation_energy_with_fermi_level_at_valence_band_top_eV": {"0": 6.56, "-2": null, "-3": 7.51, "-4": 7.88}, "formation_energy_with_fermi_level_in_mid_gap_eV": 3.93, "growth_for_these_energies": {"favours_the_defect": "most", "chemical_potentials_from_elements_at_0_K_eV": {"Ti": -5.32}, "in_equilibrium_with": ["elemental S", "solid Sm₂O₂S from the Materials Project", "solid Sm₂Ti₂O₇ (structure by analogy)"]}, "opposite_growth": {"chemical_potentials_from_elements_at_0_K_eV": {"Ti": -1.4}, "in_equilibrium_with": ["solid TiS from the Materials Project", "solid Sm₃Ti₄O₁₂ (structure by analogy)", "solid Sm₄Ti₄O₉S₄ from the Materials Project"], "adds_to_formation_energy_eV": 3.92}, "unpaired_electrons": {"-3": 1, "-4": 0}}, "structure": {"cell": {"a": 3.816, "c": 23.136}, "sites": [["Sm", "4e", 0, 0, 0.3344], ["Ti", "4e", 0, 0, 0.0776], ["O", "2a", 0, 0, 0], ["O", "8g", 0, 0.5, 0.0972], ["S", "4e", 0, 0, 0.2038]], "relaxed_in": "r²SCAN", "starting_structure": "a measured one from the Crystallography Open Database"}, "ground_state": {"method": "r²SCAN", "program": "our DFT code", "energy_above_hull_meV_per_atom": 0, "magnetic_order_without_4f_moments": "none"}, "notes_on_the_results": {"notes": ["At the level (−3/−4) the hole is localised on a single S (one with 5 Sm and 1 Ti neighbours). Its energy is taken from the orbital that it empties, in the distorted cell with that orbital filled, since r²SCAN would spread it out, and moves with the valence-band top from r²SCAN to HSE06. In our tests holes that spread this far over their neighbours came out 0.2 to 0.3 eV too deep in a cell of the usual size.", "At a charge of −4, its 5 nearest O (at first 1.80 to 1.96 Å away) move about 0.2 Å outwards. At a charge of 0, one O atom nearby moves 2.5 Å, and then has 1 S at 1.58 Å, and 3 atoms have between them formed 1 O–S bond of 1.58 Å and 1 S–S bond of 2.41 Å. At a charge of −3 the defect has the localised hole. 38% of its orbital is on one S, with 13% on another S and 10% on one O nearby. The first S's 5 bonds to Sm, of 2.85 to 2.94 Å, change by between −0.02 and +0.12 Å, and its bond to Ti, of 2.98 Å, lengthens by 0.08 Å. Farther out, one O at 2.98 Å moves most, by 0.23 Å.", "At a charge of −2 it or the atoms near it can rearrange, but the best such structure that was found misses being stable by 0.35 eV where it comes nearest: one O atom nearby moves 1.8 Å, and then has 1 S at 1.66 Å.", "The following capture's numbers are only for information, and aren't settled, since the carrier is loosely trapped, and in GaN such a one's emission came out 0.8 eV too low. At a charge of −3 the defect can capture an electron from the conduction-band bottom, which frees 1.61 eV. The atoms then move, by 2.6 amu^½ Å in mass-weighted distance, and give 0.61 eV to phonons, so the emission peaks at 1.00 eV. Of that relaxation, 0.23 eV is the correction for the cell's size, mostly for the ions' polarisation beyond it. The motion and its forces are only those within the cell. By the forces that set off that motion, the phonons' mean energy is 42 meV, and so the Huang–Rhys factor is 15. That makes the band 0.38 eV wide at half its height in the cold, and 0.46 eV at 300 K. The two states' parabolas cross 0.41 eV up, which is the classical barrier to capture without light. Any error in HSE06's gap passes into these energies.", "These further numbers aren't settled. A state at a charge of −1 isn't counted, since this method can't put a further, loosely held hole on the same footing as the trapped first one. If it is counted, then by r²SCAN's own states, at +2, 0, −1, −2 and −4, without the trapped one, the metastable (−1/−2) lies 0.18 eV above the valence-band top, and (0/−4) lies 0.33 eV above the valence-band top. A carrier in a wide orbital is counted from its band edge there, and moves with it from r²SCAN to HSE06. The energy of so spread a hole depends on the cell. At its one k-point, the perfect crystal's highest filled level lies 0.13 eV below the valence-band top.", "Whether a charge more positive than −2 is stable isn't known, since that turns on an energy that this method can't give.", "These numbers aren't settled, and are only for information. The charges that came out stable are 0, −3 and −4. With the Fermi level at the valence-band top, the formation energy came out at 8.78 eV at a charge of +2 and 7.46 eV or less at −2. A bound isn't a run's energy, but that of the next charge with a weakly bound carrier added. Counted from the valence-band top, the runs put the level (0/−3) at 0.32 eV.", "O₂ is taken as no richer than at 1000 K and 1 bar, and all else is at 0 K. With the Fermi level less than 0.01 eV below the conduction-band bottom its energy is below zero, so it would form until it had pushed the Fermi level back."]}, "run_times": {"this_property": ["Our DFT code, r²SCAN single point (11 atoms, 49 k-points): 6 s on 4 vCPUs (AMD EPYC).", "Our DFT code, HSE06 single point with band energies (11 atoms, 147 k-points, bands at 1 k-point): 1.9 min on 16 vCPUs (AMD EPYC).", "Our DFT code, r²SCAN single point with band energies (11 atoms, 144 k-points, bands at 4 k-points): 11 s on 4 vCPUs (AMD EPYC).", "Our DFT code, r²SCAN DFPT Γ-point phonons, permittivity and Born charges with their ground state (11 atoms, 128 k-points, 512-point k-mesh for the field's response in a reduced basis, 1,536-point k-mesh for the sum of the electric susceptibility): 7.8 min on 16 vCPUs (AMD EPYC).", "pydefect, finite-size charge corrections, 35 runs: 2 to 6 s each on 4 vCPUs, summing to 80 s.", "Its runs, timed or not, include those on the perfect crystal, and any on an element, but not those behind its hull of competing phases."]}}